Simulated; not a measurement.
{"formula": "GdAlO3", "space_group": "Pnma", "property": "relaxed structure and ground state", "method": {"name": "RPBE", "program": "dft", "in_general": "The crystal is relaxed with density functional theory in a plane-wave PAW code, using RPBE, a GGA functional, with spin. DFT starts from a learned potential's guess (PET-MAD or PET-OMat) where that lies near the starting structure, and from the starting structure too where the guess goes far. A few collinear magnetic orders are tried wherever a moment survives, and the relaxation keeps the starting symmetry unless such an order lowers it. All this is at 0 K, for perfectly ordered crystals, without zero-point energy, spin–orbit coupling, a Hubbard U or long-range dispersion forces."}, "structure": {"cell": {"a": 5.426, "b": 7.575, "c": 5.321}, "sites": [["Gd", "4c", 0.0458, 0.25, 0.4892], ["Al", "4a", 0, 0, 0], ["O", "4c", 0.4805, 0.25, 0.5798], ["O", "8d", 0.2108, 0.5424, 0.7115]], "relaxed_in": "RPBE", "starting_structure": "a measured one from the Crystallography Open Database", "before_relaxation": {"space_group": "Pnma", "cell": {"a": 5.305, "b": 7.449, "c": 5.254}, "sites": [["Gd", "4c", 0.0378, 0.25, 0.4919], ["Al", "4a", 0, 0, 0], ["O", "4c", 0.4861, 0.25, 0.5721], ["O", "8d", 0.215, 0.5382, 0.7153]]}}, "values": {"volume_Å3_per_atom": 10.93, "density_g_per_cm3": 7.05, "formation_energy_eV_per_atom": -3.045, "band_gap_eV": 3.31, "least_direct_gap_eV": 3.31, "magnetic_order": "antiferromagnetic", "net_spin_moment_μB_per_formula_unit": 0.0, "largest_atomic_spin_moment_μB": 6.81}, "measured": ["Measured at 295 K: a = 5.305 Å, b = 7.449 Å and c = 5.254 Å (Acta Crystallographica C, 2004; COD 2014561). The relaxed volume is 5.3% larger. In the measured cell, the relaxed fractional coordinates put every atom within 0.05 Å of its measured place."], "notes_on_the_results": {"notes": ["Relaxed GdAlO₃: space group Pnma, 20 atoms in the primitive cell, 10.93 Å³ per atom, 7.05 g/cm³", "Neighbours: Gd has 8 O at 2.32 to 2.67 Å [2 more O at 3.05 to 3.11 Å]. Al has 6 O (4 at 1.94 and 2 at 1.96 Å) [AlO₆ octahedron]. O1 has 2 Al at 1.94 Å (154° apart) and 2 Gd at 2.32 and 2.41 Å. O2 has 2 Al at 1.94 and 1.96 Å (154° apart) and 3 Gd (1 at 2.36, 1 at 2.53 and 1 at 2.67 Å). The shortest Gd–Al distance is 3.11 Å, Gd–Gd 3.72 Å and Al–Al 3.79 Å.", "Formation energy: −3.045 eV per atom, from ferromagnetic hcp Gd (space group P6_3/mmc), fcc Al (space group Fm-3m) and O₂ molecules.", "Magnetism: antiferromagnetic, with no net moment. Spins are opposed in all of the Gd–Gd pairs at 3.72 Å and in all at 3.82 Å. The spins form alternating (110) layers, 2.2 Å apart. The pairs that O bridges at over 140° are Gd–O–Gd at 5.13 Å (162°) and 5.32 Å (165°), all parallel. The moments within atomic spheres, whose radii are about 0.4 of each atom's shortest bond and so grow with it, are Gd ±6.81 μB.", "This is the lowest state found from 14 collinear starts. On the structure relaxed from parallel spins, rougher runs with fewer k-points give the states these energies in meV per Gd, by the share of Gd–Gd pairs that are opposed: this order (all at 3.72 Å, all at 3.82 Å, none at 5.13 Å and none at 5.32 Å), −3.2; all at 3.72 Å, half at 3.82 Å, half at 5.13 Å and none at 5.32 Å, −2.7; half at 3.72 Å, all at 3.82 Å, half at 5.13 Å and all at 5.32 Å, −2.2; all at 3.72 Å, none at 3.82 Å, all at 5.13 Å and none at 5.32 Å, −2.1; parallel, 0. With the full k-points, and relaxed only where that promised a gain, this state lies 3.2 meV per Gd below parallel spins. This order promised next to none, so its structure is the one to which the parallel start relaxed. The list leaves out further states, from −2.0 up.", "Band gap (RPBE): 3.31 eV, direct, at Γ. The conduction bands are as low at the zone-boundary point k = (0.5, 0, 0), to within 0.01 eV. Here k is in the reciprocal axes of the conventional cell."]}, "run_times": {"this_calculation": ["RPBE single point, 15 runs (spin-polarised): from 20 s (20 atoms, 32 k-points, light settings) to 71 s (40 atoms, 18 k-points, light settings) on 4 vCPUs (Intel Xeon), summing to 9.3 min.", "RPBE single point, 5 runs (spin-polarised): from 8 s (40 atoms, 16 k-points, light settings) to 27 s (20 atoms, 200 k-points) on 16 vCPUs (AMD EPYC), summing to 67 s.", "RPBE relaxation (20 atoms, 54 k-points, spin-polarised, 7 steps): 39 s on 16 vCPUs (Intel Xeon).", "RPBE single point with band energies, 2 runs (20 atoms, 200 k-points, spin-polarised): 28 s (bands at 30 k-points) and 30 s (bands at 72 k-points) on 16 vCPUs (AMD EPYC).", "Together these used 81 vCPU-minutes."]}}